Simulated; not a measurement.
{"formula": "Ba5Ag2Zn", "space_group": "I4/mcm", "property": "magnetic ground state among collinear orders", "method": {"name": "r²SCAN", "program": "dft", "known_error": "On metals with no moment on V to Ni or in an f shell in our tests, it told rightly whether a magnet has a net moment or is an antiferromagnet in 4 of 7, gave moments to 7 of 18 that have no magnetic order, and made weak magnets' moments several times too large. Its competing phases and elements may have used any of our builds. Put on one zero, their energies agreed within 0.13 meV per atom in nine of ten, but about one magnetic run in fifty ended in another state."}, "notes": ["The moments are spins alone, and a site's is that within a sphere whose radius is about 0.4 of its atom's shortest bond.", "r²SCAN can give a metal moments that are too large, or that the real one lacks, and can choose the wrong order."], "caution": "Some of these results are doubtful; see the notes after them.", "values": {"magnetic_order": "ferromagnetic", "kind_of_order_is_decided_in_this_method": true, "net_moment_μB_per_formula_unit": 0.16, "magnetisation_T": 0.006, "site_moments_μB": {"Zn": 0.26}, "spin_polarisation_at_fermi_level_percent": -31, "list_of_orders": [{"order": "parallel spins", "energy_meV_per_magnetic_atom": 0}, {"order": "spins opposed in none of the Zn–Zn pairs at 6.30 Å and all at 8.37 Å", "energy_meV_per_magnetic_atom": 15.4}, {"order": "spins opposed in 1/4 of the Zn–Zn pairs at 6.30 Å and all at 8.37 Å", "energy_meV_per_magnetic_atom": 20}, {"order": "no moments", "energy_meV_per_magnetic_atom": 59}]}, "structure": {"cell": {"a": 8.91, "c": 16.747}, "sites": [["Ba", "4c", 0, 0, 0], ["Ba", "16l", 0.1725, 0.6725, 0.1433], ["Ag", "8h", 0.3858, 0.8858, 0], ["Zn", "4a", 0, 0, 0.25]], "relaxed_in": "r²SCAN", "starting_structure": "a calculated one from the Alexandria database"}, "ground_state": {"method": "r²SCAN", "program": "dft", "energy_above_hull_meV_per_atom": 28}, "notes_on_the_results": {"notes": ["By their coarse meshes of k-points, the list's energies can be several meV off.", "The polarisation is averaged over about 0.1 eV, and is negative since it favours the minority spin.", "This is the lowest state found from nine collinear starts. The list's distances and energies, per Zn, are from rougher runs with fewer k-points, on the structure relaxed from parallel spins. With the two compared states relaxed and with the full k-points, the best other state lies 15.7 meV per Zn higher."]}}